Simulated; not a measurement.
{"formula": "NaIn2AlCl6", "space_group": "P-3m1", "property": "band gap", "method": {"name": "HSE06, without phonons or spin–orbit coupling, but for the values that name the coupling", "program": "dft"}, "values": {"band_gap_eV": 4.54, "gap_type": "direct", "valence_top_at": "M", "conduction_bottom_at": "M", "least_direct_gap_eV": 4.54, "band_gap_with_spin_orbit_eV": 4.51}, "structure": {"cell": {"a": 6.872, "c": 6.59}, "sites": [["Na", "1a", 0, 0, 0], ["In", "2d", "1/3", "2/3", 0.3472], ["Al", "1b", 0, 0, 0.5], ["Cl", "6i", 0.1603, 0.8397, 0.704]], "relaxed_in": "r²SCAN+rVV10", "starting_structure": "a calculated one from the Alexandria database"}, "ground_state": {"method": "r²SCAN+rVV10", "program": "dft", "energy_above_hull_meV_per_atom": 38, "band_gap_eV": 4.02, "magnetic_order": "none"}, "notes_on_the_results": {"notes": ["The gap with spin–orbit coupling is HSE06's, less the 0.03 eV that the coupling takes from the gap in r²SCAN on this structure."], "on_the_method": {"known_error": "In our tests on ten ionic halides to which it gave 4 to 6 eV, HSE06 was 1.1 to 2.6 eV narrower than the measured band gap."}}, "run_times": {"this_property": ["HSE06 single point with band energies (10 atoms, 3×3×3 k-mesh, bands at 4 k-points): 18 s on 16 vCPUs (Intel Xeon).", "r²SCAN single point, 2 runs (10 atoms): 13 s (48 k-points) and 14 s (180 k-points) on 4 vCPUs (Intel Xeon).", "r²SCAN single point with band energies, 2 runs (10 atoms, 48 k-points): 9 s (bands at 6 k-points) and 31 s (bands at 39 k-points) on 4 vCPUs (Intel Xeon).", "r²SCAN+SOC single point with band energies (10 atoms, 48 k-points, with a search for the band edges over many further k-points): 8 s on 16 vCPUs (Intel Xeon).", "Together these used 11 vCPU-minutes.", "Of these, the runs added for a study of the band edges with spin–orbit coupling (methods run: r²SCAN, r²SCAN+SOC) used 6.6 vCPU-minutes.", "A calculation may also rest on runs that weren't added for it."]}}